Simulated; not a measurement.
{"formula": "RbCuUS3", "space_group": "Cmcm", "property": "Bader charges", "method": {"name": "r²SCAN, with Bader's analysis of the density", "program": "our DFT code", "known_error": "In our tests on over 100 crystals, our DFT code's and VASP's mean charges of an element differed by 0.01 e in the median, and by about 0.3 e at most, in perchlorates, where our DFT code's match a calculation with all the electrons."}, "notes": ["A Bader charge is not an oxidation state: in a salt it's usually smaller, and in an alloy it also counts how the atoms share the space.", "Our own script averages the atoms' charges, and gives any maximum of the density on a bond between two like atoms of a non-metal or metalloid to those atoms.", "Electrons between the atoms, as in an electride, count as an atom's unless the density has a maximum there.", "The values leave out spin–orbit coupling.", "The remaining notes are on the crystal's structure and ground state.", "A partly filled 5f shell has several states in r²SCAN, and a calculation can end in one that is up to 0.1 eV per atom above the lowest, with another gap and another ranking of the magnetic orders.", "The ground state's moments on uranium are the spins alone, without the orbital moments that spin–orbit coupling brings. The real moments on uranium, and their order, may be quite different, or they may vanish.", "r²SCAN puts the filled 5f levels of uranium too high and the empty ones too low, which can close a gap, and then makes its magnetic order unreliable.", "r²SCAN can give a metal moments that are too large, or that the real one lacks, and can choose the wrong order."], "caution": "The crystal's structure or ground state is in some doubt; see the notes after the results.", "structure": {"cell": {"a": 4.007, "b": 14.546, "c": 10.361}, "sites": [["Rb", "4c", 0, 0.2584, 0.25], ["Cu", "4c", 0, 0.5347, 0.25], ["U", "4a", 0, 0, 0], ["S", "4c", 0, 0.9442, 0.25], ["S", "8f", 0, 0.3817, 0.5623]], "relaxed_in": "r²SCAN", "starting_structure": "a measured one from the Crystallography Open Database"}, "values": {"mean_charges_e": {"Rb": 0.84, "Cu": 0.45, "U": 2.06, "S": -1.12}, "mean_basin_volumes_Å3": {"Rb": 27.8, "Cu": 13.4, "U": 19.4, "S": 30.1}}, "ground_state": {"method": "r²SCAN", "program": "our DFT code", "energy_above_hull_meV_per_atom": null, "magnetic_order": "ferromagnetic", "kind_of_order_is_decided_in_this_method": false}, "notes_on_the_results": {"notes": ["The remaining notes are on the crystal's structure and ground state.", "The magnetic order is undecided, since the lowest states are too close to rank with confidence.", "The f electrons can settle in several states here, and a plain start needn't reach the lowest. So after a first relaxation and search of the magnetic orders, our DFT code searched for it, on coarse settings and with no symmetry imposed. The r²SCAN structure and order were then found again, starting from that search's orbitals. A lower state may still exist, as in a larger cell. The crystal isn't compared with competing phases, since their orbitals weren't searched in that way. The ground state wasn't run with spin–orbit coupling."]}, "run_times": {"this_property": ["Our DFT code, r²SCAN single point with Bader charges (12 atoms, 288 k-points, spin-polarised): 4.6 min on 4 vCPUs (Intel Xeon)."]}}